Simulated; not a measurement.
{"formula": "ScB3O6", "space_group": "C2", "property": "electric field gradients and quadrupole couplings", "method": {"name": "r²SCAN", "program": "dft", "known_error": "In our tests on 74 crystals, 83 quadrupole couplings of various elements lay typically 10% from the measured ones, and within 25% four times in five, though small ones can be far off."}, "notes": ["The gradients are for atoms at rest. Vzz is the tensor's principal value of largest size. A coupling is the size of eQVzz/h, for the isotope's tabulated quadrupole moment Q (Stone, IAEA, INDC(NDS)-0833, 2021). A site's number counts its element's sites in the structure's order.", "The remaining notes are on the crystal's structure and ground state.", "The gap in r²SCAN is typically 20 to 30% too narrow, by our tests."], "structure": {"cell": {"a": 6.078, "b": 5.854, "c": 6.479, "beta": 94.95}, "sites": [["Sc", "2a", 0, 0, 0], ["B", "2b", 0, 0.8787, 0.5], ["B", "4c", 0.2181, 0.1877, 0.7052], ["O", "4c", 0.0531, 0.0212, 0.6874], ["O", "4c", 0.1869, 0.7414, 0.4657], ["O", "4c", 0.2458, 0.7659, 0.0943]], "relaxed_in": "r²SCAN", "starting_structure": "a calculated one, made by putting other elements into a structure from the Materials Project or the Crystallography Open Database and relaxing it with the learned potential PET-OMat"}, "values": {"sites": {"Sc": {"Vzz_1e21_V_per_m2": -3.95, "asymmetry": 0.36, "isotope": "45Sc", "quadrupole_coupling_size_MHz": 21.0, "highest_NQR_line_MHz": 4.44}, "B1": {"Vzz_1e21_V_per_m2": -0.61, "asymmetry": 0.74, "Vzz_axis": "at 35° to its shortest bond (to O)", "isotope": "11B", "quadrupole_coupling_size_MHz": 0.6, "highest_NQR_line_MHz": 0.326}, "B2": {"Vzz_1e21_V_per_m2": 2.44, "asymmetry": 0.3, "Vzz_axis": "at 90° to its shortest bond (to O)", "isotope": "11B", "quadrupole_coupling_size_MHz": 2.4, "highest_NQR_line_MHz": 1.22}, "O1": {"Vzz_1e21_V_per_m2": 7.49, "asymmetry": 0.43, "isotope": "17O", "quadrupole_coupling_size_MHz": 4.64, "highest_NQR_line_MHz": 1.34}, "O2": {"Vzz_1e21_V_per_m2": 9.38, "asymmetry": 0.3, "isotope": "17O", "quadrupole_coupling_size_MHz": 5.8, "highest_NQR_line_MHz": 1.71}, "O3": {"Vzz_1e21_V_per_m2": 4.44, "asymmetry": 0.08, "isotope": "17O", "quadrupole_coupling_size_MHz": 2.75, "highest_NQR_line_MHz": 0.824}}}, "ground_state": {"method": "r²SCAN", "program": "dft", "energy_above_hull_meV_per_atom": 42, "magnetic_order": "none"}, "notes_on_the_results": {"notes": ["By Löwdin's projections, B1's p orbital along the axis of Vzz holds 0.58 electrons, and the two across it 0.56 each on average; B2's p orbital along the axis of Vzz holds 0.52 electrons, and the two across it 0.62 each on average. These counts move charge from anions to cations, so they compare only between sites with like neighbours, and to about 0.03 electron. In our tests an imbalance of under 0.2 electron followed the gradient poorly."]}, "run_times": {"this_property": ["r²SCAN single point with electric field gradients (10 atoms, 324 k-points): 14 s on 4 vCPUs (AMD EPYC).", "r²SCAN single point (10 atoms, 324 k-points): 17 s on 4 vCPUs (AMD EPYC).", "Together these used 2.1 vCPU-minutes."]}}